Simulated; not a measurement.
{"formula": "Rb2SiTe2Se", "space_group": "C2/m", "property": "electric field gradients and quadrupole couplings", "method": {"name": "r²SCAN+rVV10", "program": "dft", "known_error": "In our tests on 74 crystals, 83 quadrupole couplings of various elements lay typically 10% from the measured ones, and within 25% four times in five, though small ones can be far off."}, "notes": ["The gradients are for atoms at rest. Vzz is the tensor's principal value of largest size. A coupling is the size of eQVzz/h, for the isotope's tabulated quadrupole moment Q (Stone, IAEA, INDC(NDS)-0833, 2021). A site's number counts its element's sites in the structure's order.", "Spin–orbit coupling is left out, which can move the gradients at and beside Te. In our tests it moved some heavy elements' by next to nothing, and Bi's in Bi₂Se₃ by over half.", "The remaining notes are on the crystal's structure and ground state.", "The gap in r²SCAN+rVV10 is typically 20 to 30% too narrow, by our tests."], "structure": {"cell": {"a": 14.584, "b": 7.333, "c": 10.525, "beta": 126.12}, "sites": [["Rb", "4i", 0.0853, 0, 0.3548], ["Rb", "4i", 0.2902, 0, 0.1733], ["Si", "4i", 0.3897, 0, 0.8246], ["Te", "4i", 0.2001, 0, 0.7671], ["Te", "4i", 0.3981, 0, 0.5985], ["Se", "4g", 0, 0.2619, 0]], "relaxed_in": "r²SCAN+rVV10", "starting_structure": "a calculated one from the Open Quantum Materials Database"}, "values": {"sites": {"Rb1": {"Vzz_1e21_V_per_m2": 2.88, "asymmetry": 0.69, "Vzz_axis": "at 41° to its shortest bond (to Te)", "isotope": "87Rb", "quadrupole_coupling_size_MHz": 9.3, "highest_NQR_line_MHz": 5.0}, "Rb2": {"Vzz_1e21_V_per_m2": 3.0, "asymmetry": 0.42, "Vzz_axis": "at 64° to its shortest bond (to Te)", "isotope": "87Rb", "quadrupole_coupling_size_MHz": 9.68, "highest_NQR_line_MHz": 4.98}, "Si": {"Vzz_1e21_V_per_m2": -2.72, "asymmetry": 0.66}, "Te1": {"Vzz_1e21_V_per_m2": 52.0, "asymmetry": 0.12}, "Te2": {"Vzz_1e21_V_per_m2": 54.4, "asymmetry": 0.06}, "Se": {"Vzz_1e21_V_per_m2": -31.0, "asymmetry": 0.41}}}, "ground_state": {"method": "r²SCAN+rVV10", "program": "dft", "energy_above_hull_meV_per_atom": 4, "magnetic_order": "none"}, "run_times": {"this_property": ["r²SCAN+rVV10 single point with electric field gradients (12 atoms, 96 k-points): 12 s on 16 vCPUs (Intel Xeon)."]}}